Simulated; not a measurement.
{"formula": "CsThReN4", "space_group": "P2_1/m", "property": "refractive index and optical absorption", "method": {"name": "r²SCAN by independent particles, moved to HSE06's gap, without excitons, local fields, phonons or spin–orbit coupling", "program": "dft", "known_error": "In our tests on 54 crystals with direct gaps over 1.2 eV, it missed the refractive index measured below the gap by 3% on average, while Abbe numbers were about a quarter too high, and absorption near the edge was often only half the measured."}, "notes": ["If p, d or f levels of Re form a band edge, spin–orbit coupling mixes them, which can brighten a weak or forbidden transition, though not one that parity forbids, and can shrink the spread between polarisations.", "The onsets share the error of HSE06's gap. In our tests on 150 semiconductors to which it gave 1 to 4 eV, HSE06 missed the measured gap by 0.3 eV on average, and was up to about 1 eV too narrow in ionic ones.", "Coordinates of k are in the reciprocal axes of the conventional cell.", "The remaining notes are on the crystal's structure and ground state.", "The gap in r²SCAN is typically 20 to 30% too narrow, by our tests."], "values": {"refractive_index_at_long_wavelengths": 2.23, "electronic_permittivity": 4.96, "refractive_index_at_589_nm": 2.34, "refractive_index_at_589_nm_by_polarisation": {"perpendicular to the ab plane": 2.19, "along b": 2.26, "along a": 2.54}, "birefringence_at_long_wavelengths": 0.286, "birefringence_at_589_nm": 0.354, "abbe_number": 15, "onset_of_direct_absorption_at_1_per_μm_eV": 3.57, "onset_above_band_gap_eV": 0.2, "onset_of_direct_absorption_at_10_per_μm_eV": 3.74, "direct_absorption_at_589_nm_per_μm": 0, "efficiency_of_an_ideal_solar_cell_0.5_μm_thick_by_direct_absorption_percent": 1.0}, "structure": {"cell": {"a": 6.244, "b": 6.026, "c": 8.329, "beta": 105.99}, "sites": [["Cs", "2e", 0.2208, 0.25, 0.4299], ["Th", "2e", 0.2817, 0.25, 0.9447], ["Re", "2e", 0.7529, 0.25, 0.8555], ["N", "2e", 0.934, 0.25, 0.7205], ["N", "2e", 0.9497, 0.25, 0.0555], ["N", "4f", 0.4382, 0.5157, 0.158]], "relaxed_in": "r²SCAN", "starting_structure": "a calculated one from the Alexandria database"}, "ground_state": {"method": "r²SCAN", "program": "dft", "energy_above_hull_meV_per_atom": 0, "magnetic_order": "none"}, "notes_on_the_results": {"notes": ["Every transition is moved up by 0.68 eV, which makes the least direct gap 3.45 eV, as in HSE06. The band gap in HSE06 is 3.37 eV, and without phonons nothing is absorbed between the two.", "The transition across r²SCAN's least direct gap, at a point near k = (0.44, 0, 0.02), is weak: its Kane energy 2|p|²/m is 0.03 eV, as a mean over polarisations. The first transition at that point whose mean Kane energy is 1 eV or more lies 1.81 eV higher.", "Some polarisation reaches 1 per μm at 3.51 eV, and at 3.78 eV all of them do, a spread of 0.26 eV. The first polarisation lies along b and the last along c, 90° apart.", "Up to 10 eV, the mean ε₂, smoothed by 0.1 eV, has 5 peaks, of which the lowest in energy and the most prominent are 4.8 at 3.9 eV, 6.2 at 5.3 eV, 5.7 at 7.1 eV and 5.4 at 7.6 eV."]}, "run_times": {"this_property": ["HSE06 single point with band energies (14 atoms, 36 k-points, bands at 9 k-points): 32 s on 16 vCPUs (Intel Xeon).", "r²SCAN single point with independent-particle optics (14 atoms, 60 k-points, 30-point k-mesh for the optics, 148 bands, k·p interpolation between the k-points): 82 s on 4 vCPUs (Intel Xeon).", "r²SCAN single point with independent-particle optics (14 atoms, 60 k-points, 1 k-point for the optics, 61 empty bands): 39 s on 4 vCPUs (Intel Xeon).", "Together these used 17 vCPU-minutes."]}}